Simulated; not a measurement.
{"formula": "K2BaTa2O7", "space_group": "I4/mmm", "property": "spin–orbit splittings at the band edges", "method": {"name": "r²SCAN with spin–orbit coupling", "program": "dft", "known_error": "In our tests on 11 semiconductors with no atom heavier than tellurium, r²SCAN's split-off energies were typically 5% under the measured ones (in Carrier and Wei, arXiv:cond-mat/0403409), while its gaps are usually too narrow, and its spin splittings have had only one test against measurement (Sakano et al., arXiv:1205.3005)."}, "notes": ["The bands, and so the gap, were made self-consistent with spin–orbit coupling, with no atom moved.", "The crystal has an inversion, which with time reversal keeps every level twofold, so no band's spins are split.", "Coordinates of k are in the reciprocal axes of the conventional cell.", "The remaining notes are on the crystal's structure and ground state.", "The gap in r²SCAN is typically 20 to 30% too narrow, by our tests."], "values": {"r²SCAN_gap_without_the_coupling_eV": 2.58, "r²SCAN_gap_with_the_coupling_eV": 2.57, "valence_top_at": "near k = (0.5, 0.5, 0.08)", "conduction_bottom_at": "Γ", "valence_spin_splitting_meV": 0, "valence_spin_splitting_coefficient_α_eV_Å": 0, "conduction_spin_splitting_meV": 0, "conduction_spin_splitting_coefficient_α_eV_Å": 0}, "structure": {"cell": {"a": 4.011, "c": 21.963}, "sites": [["K", "4e", 0, 0, 0.1932], ["Ba", "2a", 0, 0, 0], ["Ta", "4e", 0, 0, 0.401], ["O", "2b", 0, 0, 0.5], ["O", "4e", 0, 0, 0.3171], ["O", "8g", 0, 0.5, 0.0916]], "relaxed_in": "r²SCAN", "starting_structure": "a calculated one, made by putting other elements into a structure from the Materials Project or the Crystallography Open Database and relaxing it with the learned potential PET-OMat"}, "ground_state": {"method": "r²SCAN", "program": "dft", "energy_above_hull_meV_per_atom": 0, "magnetic_order": "none"}, "notes_on_the_results": {"notes": ["Without the coupling, neither edge is a threefold level that lies clear of the other bands, so no split-off energy is given."]}, "run_times": {"this_property": ["r²SCAN+SOC single point with band energies (12 atoms, 64 k-points, with a search for the band edges over many further k-points): 13 s on 16 vCPUs (AMD EPYC)."]}}